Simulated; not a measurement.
{"formula": "Tl4PbSe3", "space_group": "P4/ncc", "property": "refractive index and optical absorption", "method": {"name": "r²SCAN+rVV10 by independent particles, moved to HSE06's gap, without excitons, local fields, phonons or spin–orbit coupling", "program": "dft", "known_error": "In our test on PbTe, whose gap spin–orbit coupling nearly closes, this method falsely made it a solar cell of 28% efficiency."}, "notes": ["If p, d or f levels of Tl and Pb form a band edge, spin–orbit coupling mixes them, which can brighten a weak or forbidden transition, though not one that parity forbids, and can shrink the spread between polarisations.", "The remaining notes are on the crystal's structure and ground state.", "Without spin–orbit coupling, the gap in r²SCAN+rVV10 of a compound of Pb, Bi or Po can be far wider than the real one, as it is in PbTe and Bi₂Te₃.", "With spin–orbit coupling a gap in r²SCAN+rVV10 is usually too narrow, so it needn't be nearer the real one than the gap without."], "caution": "Some of these results are doubtful; see the notes after them.", "values": {"refractive_index_at_long_wavelengths": 3.89, "electronic_permittivity": 15.1, "refractive_index_at_589_nm": 4.82, "refractive_index_at_589_nm_by_polarisation": {"across c": 4.77, "along c": 4.94}, "birefringence_at_long_wavelengths": 0.026, "birefringence_at_589_nm": 0.171, "abbe_number": null, "onset_of_direct_absorption_at_1_per_μm_eV": 1.22, "onset_above_band_gap_eV": 0.85, "onset_of_direct_absorption_at_10_per_μm_eV": 1.67, "direct_absorption_at_589_nm_per_μm": 35, "efficiency_of_an_ideal_solar_cell_0.5_μm_thick_by_direct_absorption_percent": 5.0}, "structure": {"origin_choice": 2, "cell": {"a": 8.489, "c": 12.782}, "sites": [["Tl", "16g", 0.0802, 0.6292, 0.0943], ["Pb", "4c", 0.25, 0.25, 0.2154], ["Se", "4c", 0.25, 0.25, 0.4933], ["Se", "8f", 0.0814, 0.9186, 0.25]], "relaxed_in": "r²SCAN+rVV10", "starting_structure": "a calculated one from the Materials Project"}, "ground_state": {"method": "r²SCAN+rVV10", "program": "dft", "energy_above_hull_meV_per_atom": 0, "magnetic_order": "none"}, "notes_on_the_results": {"notes": ["Spin–orbit coupling takes much of HSE06's gap, so this spectrum, which lacks it, may be far from the real one.", "Every transition is moved up by 0.04 eV, which makes the least direct gap 0.37 eV, as in HSE06. That is also its band gap.", "The transition across r²SCAN+rVV10's least direct gap, at Γ, is forbidden or nearly so: its Kane energy 2|p|²/m is under 0.01 eV. The first transition at that point whose mean Kane energy is 1 eV or more lies 1.01 eV higher.", "Direct absorption that is under 1 per μm, but can still matter in a thick piece, begins at the least direct gap of 0.37 eV.", "Some polarisation reaches 1 per μm at 0.95 eV, and at 1.24 eV all of them do, a spread of 0.29 eV. By axis, it is first reached at 1.24 eV across c and 0.95 eV along c. In between, the strongest absorption falls back to 1.8 per μm, at 1.16 eV.", "Up to 7 eV, the mean ε₂, smoothed by 0.1 eV, has a peak of 24 at 3.0 eV.", "Light of 589 nm lies above the direct gap, so the index there is the real part of a complex one, which we haven't tested and which can change fast with the wavelength. The mean index doesn't rise from 656 nm to 486, where it is 4.99 and 4.70, so it has no Abbe number.", "Sunlight (AM1.5G) offers 67.3 mA/cm² above the band gap of 0.37 eV, of which a film 500 nm thick on a mirror, with no reflection at its front, absorbs 44.8. With only the radiative loss of a perfect absorber with that gap, a film's efficiency would be 5.0%.", "Spin–orbit coupling, which is left out, narrows the least direct gap by 0.30 eV, and may move the onsets by as much. A solar cell's efficiency could be far from this one.", "Spin–orbit coupling may invert these bands, which would make this spectrum's edge false.", "The onsets share the error of HSE06's gap. In our tests on 27 semiconductors to which it gave under 1 eV, HSE06 missed the measured gap by 0.2 eV on average."]}, "run_times": {"this_property": ["HSE06 single point with band energies (32 atoms, 8 k-points, bands at 2 k-points): 45 s on 32 vCPUs (Intel Xeon).", "r²SCAN+rVV10 single point with independent-particle optics (32 atoms, 36 k-points, 18-point k-mesh for the optics, 390 bands, k·p interpolation between the k-points): 91 s on 16 vCPUs (Intel Xeon).", "r²SCAN+rVV10 single point with independent-particle optics (32 atoms, 36 k-points, 1 k-point for the optics, 41 empty bands): 40 s on 16 vCPUs (Intel Xeon).", "Together these used 59 vCPU-minutes."]}}